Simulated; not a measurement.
{"formula": "VNi2Pt5", "space_group": "Pbam", "property": "magnetocrystalline anisotropy and orbital moments", "method": {"name": "r²SCAN with spin–orbit coupling, in the projected form, by second variation, summed by tetrahedra, without the spins' canting", "program": "dft", "known_error": "On 20 ferromagnetic metals in our tests, given their measured structures and orders, it had the measured easy direction for 16 and the anisotropy constant within a factor of two for 10, but another order can reverse its sign. r²SCAN has no unique form for spins that can tilt. On 60 random magnets with small cells, in the DFT code but with smearing, older PAW data and coarser k-meshes, the spin–orbit part in its multicollinear form, which we trust less, differed from the projected form's by a median of 21%, and had the other sign for 6."}, "notes": ["In the calculated order, spins are opposed in all of the Ni–V pairs at 2.73 Å and in none of the Ni–Ni pairs at 3.73 Å. The real crystal's pattern can be another.", "With so heavy an element, second variation can be a third off a self-consistent result.", "The anisotropy is for 0 K, and includes the dipolar energy. We haven't tested the orbital moments against measurements.", "An element's sites are numbered as they come in the structure.", "The remaining notes are on the crystal's structure and ground state.", "r²SCAN can give a metal moments that are too large, or that the real one lacks, and can choose the wrong order."], "caution": "Some of these results are doubtful; see the notes after them.", "structure": {"cell": {"a": 5.379, "b": 10.796, "c": 3.838}, "sites": [["V", "2a", 0, 0, 0], ["Ni", "4h", 0.2408, 0.3756, 0.5], ["Pt", "2c", 0, 0.5, 0], ["Pt", "4g", 0.0197, 0.7599, 0], ["Pt", "4h", 0.2363, 0.1169, 0.5]], "relaxed_in": "r²SCAN", "starting_structure": "a calculated one from the Alexandria database"}, "values": {"anisotropy_constant_MJ_per_m3": 0.2, "anisotropy_energy_meV_per_magnetic_atom": 0.047, "easy_axis": "c", "hard_axis": "a", "direction_is_clear_of_the_k_point_error": false, "spin_magnetisation_T": 0.09, "orbital_moments_μB": {"spins along c": {"V": 0.032, "Ni": -0.006, "Pt1": 0.06, "Pt2": 0.041, "Pt3": 0.057}, "spins along b": {"V": 0.02, "Ni": 0.0, "Pt1": 0.049, "Pt2": 0.054, "Pt3": 0.048}}}, "ground_state": {"method": "r²SCAN", "program": "dft", "energy_above_hull_meV_per_atom": 41, "magnetic_order": "ferrimagnetic", "kind_of_order_is_decided_in_this_method": false}, "notes_on_the_results": {"notes": ["Spin–orbit coupling is added to the collinear state by second variation. In r²SCAN the spin moments within atomic spheres are V −1.04, Ni 0.73, Pt1 0.19, Pt2 0.15, Pt3 0.14 μB. The magnetic atoms are taken to be those of V and Ni.", "The easiest direction comes out as c. Spins along b cost 0.047 meV per magnetic atom more, and along a, the hardest, 0.331. The barrier between the first two is K = 0.202 MJ/m³, to within about 0.255 from the k-points and how they are summed. K is too near its error, so which direction is easier isn't settled.", "In meV per magnetic atom, the energy along b less that along c is made of +0.165 from spin–orbit coupling in second variation with smearing, −0.118 from removing the smearing and +0.000 from the dipolar fields between the atoms (without a sample's shape). Half the change in each element's spin–orbit energy is V +0.019, Ni −0.071, Pt +0.253. That splits what two elements cause together equally between them, and would add up to the first part if second order were exact. The shares leave out what removing the smearing adds, so they are at best a rough guide to which element causes the anisotropy.", "Orbital moments are means over a site's atoms, projected on orthogonalised (Löwdin) atomic orbitals, in second variation, and positive where parallel to the atom's spin.", "The anisotropy field 2|K|/M would be 5.3 T and the hardness 5.30, but no field, magnetic hardness or energy product is given as a value, since K's sign isn't settled.", "The dipolar part is summed over the spin density of the run without spin–orbit coupling. It leaves out each atom's field on itself, taking an atom to be all the points that lie nearest to it.", "In its projected form, r²SCAN sees the spin density only along the direction that is being tested, so a tilt of the spins away from that direction has no exchange field. Symmetry lets the spins cant when they lie along some of these directions. The projected form leaves out the energy of that canting, which can exceed the whole anisotropy, and reverse its sign.", "The finest k-mesh has 5,832 points. The directions' energies are summed on it by tetrahedra, which have no smearing but converge more slowly with the k-mesh. The density, the spin and orbital moments and the elements' shares have a Gaussian smearing of 0.1 eV. The PAW data and the cutoff, of 627 eV, are the defaults of the DFT code.", "The remaining notes are on the crystal's structure and ground state.", "The magnetic order is undecided, since the lowest states are too close to rank with confidence."]}, "run_times": {"this_property": ["r²SCAN single point (16 atoms, 216 k-points, spin-polarised): 76 s on 8 vCPUs (Intel Xeon).", "NumPy and SciPy, dipolar sum over the spin density: 10 s on 8 vCPUs (Intel Xeon).", "r²SCAN single point with force-theorem magnetic anisotropy, continued from the converged state, 2 runs (16 atoms, 216 k-points, spin-polarised): 8.8 min (1,728-point k-mesh for the non-self-consistent bands) and 27 min (5,832-point k-mesh for the non-self-consistent bands) on 8 vCPUs (Intel Xeon).", "Together these used 5.0 vCPU-hours."]}}